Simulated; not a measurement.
{"formula": "Bi3O4Br", "space_group": "Pnna", "property": "refractive index and optical absorption", "method": {"name": "r²SCAN by independent particles, moved to HSE06's gap, without excitons, local fields, phonons or spin–orbit coupling", "program": "dft", "known_error": "In our tests on 54 crystals with direct gaps over 1.2 eV, it missed the refractive index measured below the gap by 3% on average, while Abbe numbers were about a quarter too high, and absorption near the edge was often only half the measured."}, "notes": ["If p, d or f levels of Bi form a band edge, spin–orbit coupling mixes them, which can shrink the spread between polarisations.", "The onsets share the error of HSE06's gap. In our tests on 56 compounds of Tl, Pb or Bi, HSE06 without spin–orbit coupling missed the measured gap by 0.5 eV on average, and was usually too wide.", "The remaining notes are on the crystal's structure and ground state.", "With spin–orbit coupling a gap in r²SCAN is usually too narrow, so it needn't be nearer the real one than the gap without."], "caution": "Some of these results are doubtful; see the notes after them.", "values": {"refractive_index_at_long_wavelengths": 2.25, "electronic_permittivity": 5.08, "refractive_index_at_589_nm": 2.35, "refractive_index_at_589_nm_by_polarisation": {"along a": 2.37, "along b": 2.33, "along c": 2.35}, "birefringence_at_long_wavelengths": 0.033, "birefringence_at_589_nm": 0.034, "abbe_number": 18, "onset_of_direct_absorption_at_1_per_μm_eV": 3.73, "onset_above_band_gap_eV": 0.15, "onset_of_direct_absorption_at_10_per_μm_eV": 4.41, "direct_absorption_at_589_nm_per_μm": 0, "efficiency_of_an_ideal_solar_cell_0.5_μm_thick_by_direct_absorption_percent": 0.5}, "structure": {"cell": {"a": 5.755, "b": 19.218, "c": 5.743}, "sites": [["Bi", "4c", 0.25, 0, 0.2012], ["Bi", "8e", 0.1979, 0.1412, 0.7039], ["O", "8e", 0.0222, 0.59, 0.961], ["O", "8e", 0.0769, 0.0629, 0.9306], ["Br", "4d", 0.2203, 0.25, 0.25]], "relaxed_in": "r²SCAN", "starting_structure": "a measured one from the Crystallography Open Database"}, "ground_state": {"method": "r²SCAN", "program": "dft", "energy_above_hull_meV_per_atom": 4, "magnetic_order": "none"}, "notes_on_the_results": {"notes": ["Every transition is moved up by 0.53 eV, which makes the least direct gap 3.59 eV, as in HSE06. That is also its band gap.", "The transition across r²SCAN's least direct gap, at Γ, is allowed: its Kane energy 2|p|²/m is 1.60 eV, as a mean over polarisations (0.00 along a, 4.8 along b and 0.00 along c).", "Some polarisation reaches 1 per μm at 3.61 eV, and at 4.07 eV all of them do, a spread of 0.46 eV. By axis, it is first reached at 4.07 eV along a, 3.61 eV along b and 4.01 eV along c.", "Up to 11 eV, the mean ε₂, smoothed by 0.1 eV, has a peak of 9.4 at 5.9 eV.", "Spin–orbit coupling, which is left out, narrows the least direct gap by 0.27 eV, and may move the onsets by as much.", "The remaining notes are on the crystal's structure and ground state.", "The ground state's band edges weren't searched for again with spin–orbit coupling, so its gap with that may be too wide.", "Without spin–orbit coupling, a wide gap in r²SCAN of an oxide of Bi is typically within about 10% of the measured edge of absorption."]}, "run_times": {"this_property": ["HSE06 single point with band energies (32 atoms, 18 k-points, bands at 6 k-points): 42 s on 32 vCPUs (AMD EPYC).", "r²SCAN single point with independent-particle optics (32 atoms, 32 k-points, 16-point k-mesh for the optics, 274 bands, k·p interpolation between the k-points): 3.0 min on 4 vCPUs (AMD EPYC).", "r²SCAN single point with independent-particle optics (32 atoms, 32 k-points, 1 k-point for the optics, 58 empty bands): 62 s on 4 vCPUs (AMD EPYC).", "Together these used 39 vCPU-minutes."]}}